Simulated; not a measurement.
{"formula": "RuP2", "space_group": "Pnnm", "property": "electronic permittivity and Born charges", "method": {"name": "HSE06 perturbation theory, with the ions held, on the structure from r²SCAN", "program": "dft", "known_error": "In our tests of HSE06 on 19 crystals without moments, the electronic permittivity was typically 2% from the measured one, and at worst 35% too low."}, "notes": ["The indices and the reflectance, at normal incidence, hold well below the gap and above the vibrations, and the polarisability is by Clausius and Mossotti's relation. A single permittivity is a mean over directions, and the single index and the reflectance follow from the mean electronic permittivity. The principal indices are listed lowest first, and the birefringence is their spread.", "Tensors have x along a and y in the plane of a and b, and a Born tensor is that of the atom at its site's listed position, with a row for each direction of the field.", "The structure's stability wasn't tested in HSE06."], "caution": "Some of these results are doubtful; see the notes after them.", "values": {"electronic_permittivity": 15.1, "refractive_index": 3.88, "principal_refractive_indices": [3.694, 3.966, 3.987], "birefringence": 0.292, "reflectance_below_the_gap": 0.349, "electronic_polarisability_Å3_per_formula_unit": 8.61, "electronic_permittivity_tensor": [[15.9, 0, 0], [0, 15.7, 0], [0, 0, 13.6]], "born_charges_e": [{"site": "Ru", "mean": -5.61, "tensor": [[-5.71, 0.2, 0], [1.21, -4.44, 0], [0, 0, -6.69]]}, {"site": "P", "mean": 2.81, "tensor": [[2.85, 0.18, 0], [0.06, 2.22, 0], [0, 0, 3.34]]}]}, "structure": {"cell": {"a": 5.116, "b": 5.902, "c": 2.896}, "sites": [["Ru", "2a", 0, 0, 0], ["P", "4g", 0.1628, 0.3736, 0]], "relaxed_in": "r²SCAN", "starting_structure": "a measured one from the Crystallography Open Database"}, "ground_state": {"method": "r²SCAN", "program": "dft", "energy_above_hull_meV_per_atom": 0, "magnetic_order": "none"}, "notes_on_the_results": {"notes": ["Where the gap without exact exchange is narrow or closed, as it is here, HSE06's electronic permittivity can be far off.", "The remaining notes are on the crystal's structure and ground state.", "At its size, the gap in r²SCAN is typically 20 to 40% too narrow, by our tests, and can be under half the real one."]}, "run_times": {"this_property": ["HSE06 single point (6 atoms, 90 k-points): 9 s on 16 vCPUs (AMD EPYC).", "HSE06 DFPT permittivity and Born charges with their ground state (6 atoms, 90 k-points, 360-point k-mesh for the field's response in a reduced basis, 24-point k-mesh for the exact exchange in that response): 8.2 min on 16 vCPUs (AMD EPYC).", "Together these used 2.2 vCPU-hours."]}}